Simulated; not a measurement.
{"formula": "Zr6PtGa", "space_group": "Pm-3", "property": "plasma frequency and Fermi velocity", "method": {"name": "r²SCAN", "program": "The DFT code and BoltzTraP2 26.3.1", "known_error": "In our tests on 28 metals, its plasma frequencies missed the measured ones by 13% in the median and were mostly too high, most of all in the magnets Fe and FeSn, at 1.7 and 2.6 times the measured."}, "notes": ["BoltzTraP2 interpolated the bands from 498 irreducible k-points. The sums over the Fermi surface are at 300 K, without spin–orbit coupling. The plasma frequency is Drude's, unscreened. All electrons are taken to have one mean free path λ, which isn't calculated. Correlations that make electrons heavier are left out.", "These are the figures of the magnetic order that is given, and can change much with that order."], "caution": "The crystal's structure or ground state is in some doubt; see the notes after the results.", "values": {"plasma_frequency_eV": 3.33, "rms_fermi_velocity_1e5_m_per_s": 2.75, "resistivity_times_mean_free_path_1e-16_ohm_m2": 14.0, "spin_polarisation_of_current_percent": 3}, "structure": {"cell": {"a": 5.463}, "sites": [["Zr", "6f", 0.246, 0, 0.5], ["Pt", "1a", 0, 0, 0], ["Ga", "1b", 0.5, 0.5, 0.5]], "relaxed_in": "r²SCAN", "starting_structure": "a calculated one from the Alexandria database"}, "ground_state": {"method": "r²SCAN", "program": "dft", "energy_above_hull_meV_per_atom": 42, "magnetic_order": "ferromagnetic", "kind_of_order_is_decided_in_this_method": false}, "notes_on_the_results": {"notes": ["The mean plasma frequency is 2.38 eV for the majority spin and 2.33 eV for the minority spin, which add in squares. In these sums the two spins have 0.56 and 0.58 states per eV and atom, with root-mean-square velocities of 2.81 and 2.70 × 10⁵ m/s. With one relaxation time, the current's spin polarisation is 3%, in favour of the majority spin.", "The remaining notes are on the crystal's structure and ground state.", "The magnetic order is undecided, since the lowest states are too close to rank with confidence. DFT often gives a metal weak moments that the real one lacks, so this one's may not be real."]}, "run_times": {"this_property": ["r²SCAN single point with band energies, 7 runs (8 atoms, 9×9×9 k-mesh, spin-polarised): from 13 s (bands at 195 k-points) to 30 s (bands at 320 k-points) on 16 vCPUs (AMD EPYC), summing to 2.5 min.", "BoltzTraP2, band interpolation and Boltzmann transport, 4 runs (8 atoms): from 5 s (18 bands, 35 irreducible k-points) to 10 s (18 bands, 498 irreducible k-points) on 4 vCPUs (AMD EPYC), summing to 29 s.", "Together these used 42 vCPU-minutes."]}}